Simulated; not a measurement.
{"material": "amorphous SiO₂/largely crystalline HfO₂ with an oxide layer of 75% Ge and 25% Pm", "family": "dipole layers between amorphous silica and largely crystalline hafnia", "design": {"dopant": "Ge", "codopant": "Pm", "share": 25}, "added_cations_1e14_per_cm2": {"Ge": 5.44, "Pm": 1.81}, "method": "Learned potentials made this structure. NEP89 quenched the two films, and PET-MAD relaxed them, and then, with every mass set to 25 u, melted the middle of the stack at 5000 K, held it at 3200 K for 4.5 ps, cooled it to 1400 K in 9 ps and then to 100 K, and relaxed it. r²SCAN in our DFT code at 500 eV (PAW, Γ point, dipole correction) then relaxed it for up to 12 steps, towards 0.12 eV/Å. Atoms tagged 0 stayed where the potentials put them, and those tagged 2 moved as one body. The undoped stacks' and crystalline oxides' values were calculated beforehand in our DFT code, with the same PAW files. A threshold shift is the vacuum step of a blank, which is the same stack with a layer of HfO₂, less this stack's. The learned potential is poor for open 4f shells, so it melted La in place of Pm, and only the DFT relaxation tells the two apart. There Pm is trivalent, with its 4f electrons held in the core, so their levels are left out of the gap.", "check_against_measurements": "This method missed its check: for six elements, differences between mean shifts were 0.32 V off, where 0.25 was allowed and predicting no change gives 0.44. That supports a large change's direction, and not its size. The other quantities are unchecked. No measured shift was compared for Ge. No measured shift was compared for Pm.", "limits": "There is no silicon channel, gate metal or fixed charge, and the layer was put at the interface by hand. The potentials have no explicit long-range electrostatics. PET-MAD's energies favour large dipoles more than r²SCAN's do, so it probably exaggerates differences between layers. The slab's free faces can set its gap. The melt's height is fixed by an assumed volume for each oxide, which the added thickness mostly repeats.", "note": "This is one small glass. Its step scatters from glass to glass by 0.6 to 1.2 V, depending on the layer, so only the mean of many is a prediction. A state's shares are as our DFT code divides it among the atoms, and another division would give other shares.", "caution": "Some of these results are doubtful; see the notes after them.", "zero_of_the_shifts": "The blank only adds HfO₂ to HfO₂, which should shift nothing, yet its vacuum step lies 0.26 ± 0.05 V from that of the stack with no layer, for an unknown cause. So the zero of these shifts is unsure by about that much, and those from the blank were mostly more negative than the measured ones. This layer's mean shift is negative from the blank and positive from the stack with no layer, so the calculation doesn't show which way it moves a threshold.", "threshold_shift_of_all_cells_V": {"mean": -0.128, "standard_error": 0.075, "cells": 126, "mean_from_the_stack_with_no_layer": 0.147}, "r2SCAN": {"vacuum_step_hafnia_less_silica_eV": -1.277, "slab_gap_eV": 3.913, "highest_filled_state_shares": {"Si": 0.0, "O": 0.95, "Hf": 0.02, "Ge": 0.02, "Pm": 0.01}, "lowest_empty_state_shares": {"Si": 0.02, "O": 0.59, "Hf": 0.16, "Ge": 0.2, "Pm": 0.04}, "threshold_shift_V": -0.64, "largest_force_left_eV_per_angstrom": 0.204, "dopants": {"Ge": {"effective_coordination_number": 4.09, "oxygen_bond_angstrom": 1.779, "share_of_its_oxygens_on_Si": 0.14, "share_of_its_oxygens_on_Hf": 0.62}, "Pm": {"effective_coordination_number": 3.21, "oxygen_bond_angstrom": 2.238, "share_of_its_oxygens_on_Si": 0.14, "share_of_its_oxygens_on_Hf": 0.57}}, "Si_O_Si_bridges": 43, "oxygens_on_one_Si": 10, "O_O_bonds": 0}, "structure_from_the_learned_potentials": {"cell_angstrom": [10.5, 10.5, 29.0], "elements": "Si Si O O Si O Si O O O O O Si O O O Si O O O O Si O O Si O O O O O Si O O O O O O Si O O Si O O O Si O O O O O O Si O Si O O O Si O Si Si O Si Si Si Si Si O Si O Si O O O O Hf O Hf O O Hf O O Hf Hf Hf O Hf Hf O Hf O O O O O O O O Hf Hf O O O Hf Hf O Hf O O O O O Hf O O Hf Hf O O O Hf O O O O O Hf O O O Hf Hf O O O O Hf Hf Hf O O O O O O O Ge O Ge O O O O Pm O O O O Ge Ge Ge O O O Ge Pm", "tags": "11101100101010010100111100111001100011101110011100100000011110100000011022212222111112112111122221212221221222112112221111211121112221221121212111111111111111111111111", "positions_angstrom": [[8.996, 9.209, 12.423], [10.064, 2.499, 11.855], [9.673, 8.105, 9.597], [8.092, 8.083, 7.674], [0.048, 2.073, 8.84], [2.85, 7.559, 15.235], [3.524, 4.917, 7.7], [3.116, 3.634, 6.756], [1.69, 9.204, 9.76], [4.098, 6.416, 5.208], [4.109, 3.14, 11.246], [0.769, 2.7, 5.779], [8.929, 5.925, 16.397], [2.774, 8.664, 6.178], [2.64, 6.227, 7.341], [7.665, 1.47, 9.626], [5.498, 5.743, 5.84], [10.4, 2.756, 10.296], [1.29, 6.825, 5.252], [4.812, 10.078, 5.772], [4.173, 8.468, 10.325], [4.467, 4.533, 10.483], [8.229, 7.721, 12.567], [10.487, 6.359, 13.343], [6.309, 0.128, 5.966], [5.06, 5.32, 7.347], [5.489, 7.946, 12.59], [4.281, 5.928, 11.33], [3.422, 4.607, 9.259], [6.863, 2.955, 7.41], [2.055, 2.389, 6.735], [5.135, 1.937, 9.149], [9.558, 4.797, 15.399], [10.346, 6.828, 7.593], [1.585, 2.335, 8.293], [8.13, 5.674, 8.688], [3.522, 0.503, 10.678], [7.488, 1.048, 11.202], [5.92, 1.237, 11.547], [6.619, 6.899, 5.784], [0.085, 9.45, 9.909], [10.307, 0.41, 9.099], [6.437, 6.982, 10.299], [3.594, 10.123, 8.207], [2.75, 7.057, 5.947], [8.217, 5.189, 11.292], [6.028, 4.454, 10.002], [7.796, 10.028, 11.646], [6.418, 1.572, 5.207], [9.166, 7.465, 5.352], [8.54, 1.96, 12.008], [3.431, 10.082, 6.601], [10.021, 4.987, 5.842], [7.791, 7.989, 6.067], [2.642, 0.963, 6.237], [6.151, 4.342, 5.233], [6.517, 0.387, 7.551], [5.07, 7.356, 11.097], [10.294, 9.498, 11.503], [3.235, 9.686, 9.73], [4.63, 1.699, 10.679], [9.66, 3.036, 7.762], [7.234, 5.543, 10.09], [9.029, 7.041, 8.514], [10.364, 6.546, 5.982], [6.956, 3.012, 5.776], [6.589, 1.735, 8.437], [8.534, 3.008, 5.38], [9.867, 3.431, 6.187], [10.202, 3.758, 12.828], [6.856, 7.576, 13.471], [7.341, 9.453, 5.514], [5.955, 7.434, 23.787], [8.347, 9.183, 21.78], [3.147, 0.433, 23.734], [8.69, 2.551, 15.809], [5.626, 2.184, 21.976], [9.764, 0.43, 22.265], [5.954, 0.434, 23.787], [3.098, 9.185, 21.777], [8.392, 5.742, 19.68], [7.132, 3.944, 19.342], [9.626, 3.963, 20.092], [3.049, 2.442, 19.67], [8.93, 5.269, 13.163], [7.098, 9.183, 23.364], [9.509, 7.443, 20.012], [5.332, 0.55, 18.135], [4.513, 7.434, 22.26], [4.642, 2.476, 18.353], [9.799, 9.267, 19.033], [4.711, 4.313, 15.022], [5.559, 0.046, 16.335], [5.626, 5.683, 21.975], [3.097, 2.185, 21.778], [0.705, 0.43, 23.79], [3.097, 5.687, 21.778], [3.015, 9.625, 17.332], [8.395, 3.935, 23.739], [3.449, 5.64, 19.522], [1.85, 5.681, 23.365], [5.954, 3.935, 23.789], [0.375, 9.182, 21.977], [9.393, 9.623, 13.912], [7.1, 5.683, 23.365], [1.85, 2.181, 23.365], [7.283, 5.76, 16.381], [7.099, 2.183, 23.365], [0.705, 3.932, 23.793], [3.145, 3.933, 23.733], [4.132, 7.38, 20.258], [4.723, 5.185, 18.035], [8.347, 2.185, 21.781], [0.474, 3.883, 18.179], [7.632, 3.611, 14.326], [3.147, 7.434, 23.736], [9.762, 7.431, 22.265], [4.514, 3.935, 22.261], [10.326, 9.935, 17.106], [6.881, 5.982, 13.834], [4.342, 3.938, 20.248], [1.598, 0.589, 16.755], [0.375, 5.682, 21.978], [1.996, 0.22, 14.728], [2.366, 3.126, 14.061], [9.449, 5.492, 17.918], [0.374, 2.182, 21.98], [3.137, 9.023, 19.585], [1.464, 4.683, 16.788], [6.983, 1.154, 18.922], [0.706, 7.431, 23.79], [1.851, 9.18, 23.364], [9.762, 3.931, 22.266], [3.802, 0.498, 19.859], [8.396, 7.434, 23.74], [8.396, 0.432, 23.738], [6.81, 6.732, 19.096], [8.447, 2.206, 19.603], [4.514, 0.435, 22.262], [8.668, 9.346, 15.744], [5.625, 9.184, 21.974], [9.518, 0.481, 20.029], [8.347, 5.686, 21.78], [0.207, 1.947, 15.477], [2.717, 7.187, 18.264], [0.639, 1.429, 12.477], [5.283, 9.184, 18.926], [3.898, 2.696, 14.95], [6.9, 8.641, 14.674], [6.331, 8.038, 18.071], [3.17, 1.896, 16.338], [9.308, 2.65, 17.764], [1.211, 9.256, 19.407], [8.108, 0.766, 15.73], [4.614, 9.908, 14.52], [6.631, 3.31, 16.664], [1.492, 1.946, 18.378], [1.919, 4.253, 19.554], [4.706, 1.541, 13.979], [6.47, 4.602, 15.234], [3.415, 7.858, 16.808], [5.806, 3.837, 18.182], [7.856, 8.892, 17.742], [9.385, 7.393, 15.98], [5.188, 7.693, 16.735], [1.281, 1.688, 14.062], [1.519, 5.535, 14.679]]}, "structure_after_r2SCAN": {"cell_angstrom": [10.5, 10.5, 29.0], "elements": "Si Si O O Si O Si O O O O O Si O O O Si O O O O Si O O Si O O O O O Si O O O O O O Si O O Si O O O Si O O O O O O Si O Si O O O Si O Si Si O Si Si Si Si Si O Si O Si O O O O Hf O Hf O O Hf O O Hf Hf Hf O Hf Hf O Hf O O O O O O O O Hf Hf O O O Hf Hf O Hf O O O O O Hf O O Hf Hf O O O Hf O O O O O Hf O O O Hf Hf O O O O Hf Hf Hf O O O O O O O Ge O Ge O O O O Pm O O O O Ge Ge Ge O O O Ge Pm", "tags": "11101100101010010100111100111001100011101110011100100000011110100000011022212222111112112111122221212221221222112112221111211121112221221121212111111111111111111111111", "positions_angstrom": [[9.087, 9.463, 12.439], [9.925, 2.764, 11.827], [9.657, 8.143, 9.593], [8.092, 8.083, 7.674], [0.041, 2.121, 8.856], [2.902, 8.219, 15.063], [3.524, 4.917, 7.7], [3.116, 3.634, 6.756], [1.647, 9.249, 9.682], [4.098, 6.416, 5.208], [4.095, 3.17, 11.223], [0.769, 2.7, 5.779], [8.512, 6.499, 16.254], [2.774, 8.664, 6.178], [2.64, 6.227, 7.341], [7.659, 1.538, 9.621], [5.498, 5.743, 5.84], [10.332, 2.892, 10.264], [1.29, 6.825, 5.252], [4.812, 10.078, 5.772], [4.063, 8.44, 10.23], [4.481, 4.572, 10.496], [8.308, 7.981, 12.642], [10.681, 6.583, 13.333], [6.309, 0.128, 5.966], [5.06, 5.32, 7.347], [5.479, 8.196, 12.388], [4.31, 5.975, 11.351], [3.438, 4.653, 9.268], [6.863, 2.955, 7.41], [2.055, 2.389, 6.735], [5.13, 1.942, 9.143], [9.138, 5.326, 15.313], [10.346, 6.828, 7.593], [1.585, 2.335, 8.293], [8.13, 5.674, 8.688], [3.496, 0.511, 10.672], [7.458, 1.18, 11.197], [5.875, 1.228, 11.545], [6.619, 6.899, 5.784], [0.058, 9.499, 9.887], [10.268, 0.476, 9.12], [6.369, 7.054, 10.161], [3.594, 10.123, 8.207], [2.75, 7.057, 5.947], [8.196, 5.483, 11.314], [6.05, 4.487, 10.046], [7.89, 10.188, 11.593], [6.418, 1.572, 5.207], [9.166, 7.465, 5.352], [8.415, 2.194, 11.985], [3.431, 10.082, 6.601], [10.021, 4.987, 5.842], [7.791, 7.989, 6.067], [2.642, 0.963, 6.237], [6.151, 4.342, 5.233], [6.517, 0.387, 7.551], [5.035, 7.421, 11.005], [10.381, 9.585, 11.497], [3.187, 9.709, 9.706], [4.596, 1.721, 10.664], [9.66, 3.036, 7.762], [7.212, 5.629, 10.079], [9.029, 7.041, 8.514], [10.364, 6.546, 5.982], [6.956, 3.012, 5.776], [6.589, 1.735, 8.437], [8.534, 3.008, 5.38], [9.867, 3.431, 6.187], [10.0, 4.02, 12.818], [6.801, 7.987, 13.356], [7.341, 9.453, 5.514], [5.606, 8.294, 23.6], [7.999, 10.042, 21.593], [2.799, 1.293, 23.548], [8.507, 3.121, 15.608], [5.277, 3.043, 21.789], [9.416, 1.29, 22.078], [5.606, 1.294, 23.601], [2.749, 10.044, 21.591], [8.107, 6.546, 19.506], [6.818, 4.81, 19.103], [9.288, 4.77, 19.913], [2.742, 3.288, 19.492], [8.98, 5.714, 13.168], [6.75, 10.042, 23.178], [9.269, 8.265, 19.849], [4.929, 1.435, 17.708], [4.164, 8.293, 22.074], [4.357, 3.357, 18.306], [9.499, 10.083, 18.92], [4.457, 4.822, 14.72], [5.536, 0.568, 16.138], [5.277, 6.542, 21.788], [2.748, 3.044, 21.591], [0.357, 1.29, 23.604], [2.748, 6.546, 21.592], [2.906, 10.332, 17.189], [8.047, 4.794, 23.552], [3.113, 6.48, 19.342], [1.502, 6.54, 23.179], [5.606, 4.794, 23.602], [0.027, 10.042, 21.791], [9.422, 10.039, 13.88], [6.751, 6.542, 23.179], [1.502, 3.041, 23.179], [6.89, 6.193, 16.34], [6.751, 3.042, 23.179], [0.356, 4.791, 23.607], [2.797, 4.793, 23.547], [3.83, 8.234, 20.05], [4.355, 5.999, 17.818], [7.998, 3.044, 21.594], [0.176, 4.644, 17.927], [7.336, 4.011, 14.167], [2.798, 8.294, 23.55], [9.414, 8.291, 22.079], [4.165, 4.794, 22.074], [10.042, 10.586, 16.914], [6.795, 6.428, 13.804], [3.984, 4.827, 20.093], [1.318, 1.151, 16.781], [0.026, 6.541, 21.792], [1.817, 0.788, 14.824], [2.197, 3.606, 14.084], [9.167, 6.253, 17.749], [0.026, 3.041, 21.794], [2.89, 9.906, 19.408], [1.176, 5.401, 16.499], [6.613, 2.005, 18.613], [0.358, 8.291, 23.604], [1.503, 10.04, 23.178], [9.414, 4.791, 22.08], [3.466, 1.354, 19.679], [8.047, 8.293, 23.553], [8.047, 1.292, 23.551], [6.545, 7.607, 18.994], [8.043, 3.011, 19.387], [4.166, 1.294, 22.076], [8.438, 9.984, 15.613], [5.276, 10.044, 21.788], [9.171, 1.317, 19.854], [7.998, 6.545, 21.594], [0.014, 2.531, 15.436], [2.372, 7.956, 18.042], [0.534, 1.751, 12.484], [5.025, 10.137, 18.763], [3.788, 3.117, 14.827], [6.716, 9.224, 14.381], [6.099, 8.963, 18.019], [3.31, 2.327, 16.336], [8.994, 3.377, 17.588], [0.981, 10.308, 19.05], [7.881, 1.367, 15.359], [4.599, 10.356, 14.368], [6.156, 3.832, 16.481], [1.239, 2.75, 18.131], [1.582, 5.092, 19.291], [4.489, 1.963, 13.785], [6.227, 5.079, 15.035], [3.287, 8.574, 16.694], [5.491, 4.683, 17.939], [7.691, 9.697, 17.675], [8.814, 7.96, 15.732], [5.048, 8.444, 16.673], [1.094, 2.191, 14.055], [1.894, 6.079, 14.556]]}, "notes_on_the_results": {"known_limit": "Where our DFT code holds a lanthanide's 4f shell in the core, it uses pslibrary's PAW files with an added f projector. That projector was set by agreement with VASP, so a repeat in VASP isn't wholly independent. "}, "run_times": ["melt and quench of 2 cells with the learned potential PET-MAD, 64 runs (167 atoms): 2,065 to 4,726 s each on 4 vCPUs (AMD EPYC, Intel Xeon).", "r²SCAN relaxation in our DFT code, 127 runs (167 atoms): 105 to 1,175 s each on 16 vCPUs (AMD EPYC, Intel Xeon).", "HSE06 single point in our DFT code, 4 runs (167 atoms): 451 to 855 s each on 16 vCPUs (AMD EPYC)."]}